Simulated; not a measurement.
{"step": "MoF6* → MoF5* + F*", "face": "Mo₅Si₃(110)", "about": "Part of a network of reactions for the thermal atomic layer deposition of Mo5Si3 on itself. The slab was cut from the crystal at rev-vdW-DF2's lattice (a = 9.661, c = 4.905 Å), and is 6.8 Å thick, with its lowest 39% of atoms held and Si outermost. In rev-vdW-DF2 it had the lowest surface energy of 18 endings of 3 low-index faces that aren't polar, each in its smallest cell, at chemical potentials midway between those of the film's equilibria with its two neighbouring solids. In rev-vdW-DF2's tests of this slab with Cl, CO and an adatom, a finer k-mesh than the energies' moved an energy of adsorption by up to 0.01 eV (0.7%), a wider cell (where the site was the same) by 0.010 eV (0.5%), and more held layers by 0.11 eV (5.8%), where the percentages are of those energies' mean size.", "method": "Plane-wave PAW DFT in our DFT code. rev-vdW-DF2 made the structures and vibrations, from starts that learned potentials proposed, and r²SCAN+rVV10, optB88-vdW and RPBE are single points on those structures. optB88-vdW is close kin to rev-vdW-DF2, so their agreement shows little, and RPBE has no dispersion, so it binds large fragments too weakly. A star marks what is adsorbed. Each fragment is alone in its cell on a clean face, where a film that grows is crowded and rough. Energies are electronic, with no zero-point energy unless they say so. The slab is Mo30Si24, with its lowest 21 atoms held, in a cell of 1.01 nm² by 25 Å, with a dipole correction. Its k-mesh is 2×2 shifted for structures and 3×3 for energies, which are extrapolated from a Gaussian smearing of 0.2 eV. Each energy had a search for lower electronic states. rev-vdW-DF2's also tested for a magnet, and the other methods have spin only where it found one. Wavenumbers are with the slab held still, so by the reduced mass the stretch of a bond to one of its atoms is too low, by up to about half where that atom is much the lighter. Reactants and products are each at their lowest found, and apart, from runs that aren't among those timed here. For a metal complex that any cycle doses, a whole silane, H2, O2, O3 and N2O, that is only among the forms in which it lands from the gas. Free molecules and solids were relaxed in rev-vdW-DF2 too, in cells and meshes of their own, and each method has one cutoff for them and the slab. Atoms count as bonded within 1.22 times the sum of their covalent radii plus 0.1 Å, and hollows of different stacking aren't told apart.", "search": "The learned potential PET-MAD began 18 scans and 40 guesses with the bonds half made, and refined the lowest, which it also tried at 24 other places. Another learned potential climbed from 32 copies of the lowest tops. DFT tried 2 of the lowest paths, and a lower one may exist. Moves between sites and conformers are taken to be faster than the step. One calculator jumped between all these structures, which is the likely cause of any warning on its trajectory's energy.", "known_errors": ["Against 15 barriers of small molecules on Ru, Rh, Ir and NiAl, derived from measurements (three are those of functionals that match molecular beams, one of them RPBE), the mean absolute error was 0.41 eV (46% of the mean size) in rev-vdW-DF2, 0.50 (55%) in r²SCAN+rVV10, 0.35 (39%) in optB88-vdW and 0.16 (18%) in RPBE. On average rev-vdW-DF2 put the 7 from the gas 0.56 eV (77%) too low, the 5 splittings on the surface 0.29 eV (31%) too low and the 3 recombinations 0.28 eV (22%) too high. In rev-vdW-DF2, 29 differences between them of over 0.2 eV (0.87 on average) were 58% off, and 86% had the right sign. So rev-vdW-DF2 missed our pass mark (0.2 eV and 25%, with differences under 50% off and 85% right in sign). RPBE met it. Trends between faces are barely tested. No measured case had a halogen, a precursor or a large ligand, or was on Mo or a silicide.", "In all 26 whole reactions that were checked against tabulated enthalpies (of metal halides, carbonyls and RuO₄), all four methods put the way from the gaseous precursor to the film too far uphill, by a mean 1.6 to 1.9 eV a molecule (47% to 57% of the mean size). Their spread doesn't show this error, and how it's shared among the steps is unknown.", "A random 162 steps were searched again on PET-MAD alone, about three times as hard and from another seed. In rev-vdW-DF2 its top was over 0.1 eV lower (about 14% of a typical barrier) in 24, and that much higher in 11. Only 10 of the lower ones were converged saddles that lead to the products, and those were at most 0.5 eV lower.", "As a test of the program alone, VASP made r²SCAN+rVV10 single points on the same structures for 1099 steps of smaller fragments without spin. Its barriers differed from our DFT code's by a mean 0.004 eV (0.6% of their mean size), and by at most 0.03."], "outcome": "The top is a saddle that was converged on DFT's forces, with a negative curvature along its mode. DFT relaxations from its two sides gave the structures before and after it. Those could stop at 0.05 eV/Å, so either may be a shelf and no true minimum. The saddle's mode hardly changes the reacting Mo–F distance, so it's mainly another motion, such as a turn, a slide or an approach to the slab.", "top_above_the_reactants_eV": {"rev-vdW-DF2": 0.47, "r²SCAN+rVV10": 0.57, "optB88-vdW": 0.46, "RPBE": 0.59, "range": "0.13 eV, 25% of their mean size (0.11 eV without RPBE)"}, "top_above_the_free_molecule_eV": {"rev-vdW-DF2": -1.07, "r²SCAN+rVV10": -1.68, "optB88-vdW": -1.29, "RPBE": -0.2, "range": "1.48 eV, 140% of their mean size (0.61 eV without RPBE)", "signs": "agree"}, "reaction_energy_eV": {"rev-vdW-DF2": -1.41, "r²SCAN+rVV10": -1.17, "optB88-vdW": -1.34, "RPBE": -0.85, "range": "0.56 eV, 47% of their mean size (0.24 eV without RPBE)", "signs": "agree"}, "rates": {"about": "By transition-state theory, at kT/h over the highest in free energy of the top and the two sides, with no tunnelling, diffusion or count of equivalent paths. Where two fragments meet, a constant is per site, and is to be multiplied by both coverages. The adsorbate's atoms vibrate harmonically on a rigid slab, with imaginary modes and those under 50 cm⁻¹ raised to that, which understates the entropy of what is loosely bound.", "°C": [200, 300, 400], "forward": {"rev-vdW-DF2_zero_point_change_to_the_top_eV": 0.0, "rev-vdW-DF2_prefactor_over_the_top_at_300_°C_per_s": "4.1e+12", "log10_rate_constant_per_s": {"rev-vdW-DF2": [7.6, 8.5, 9.1], "r²SCAN+rVV10": [6.5, 7.6, 8.3], "optB88-vdW": [7.8, 8.6, 9.2], "RPBE": [6.3, 7.4, 8.2], "range": [1.5, 1.2, 1.0], "range_without_RPBE": [1.3, 1.0, 0.9]}}, "backward": {"rev-vdW-DF2_zero_point_change_to_the_top_eV": -0.03, "rev-vdW-DF2_prefactor_over_the_top_at_300_°C_per_s": "7.3e+13", "log10_rate_constant_per_s": {"rev-vdW-DF2": [-5.8, -2.3, 0.1], "r²SCAN+rVV10": [-4.4, -1.2, 1.1], "optB88-vdW": [-5.0, -1.7, 0.7], "RPBE": [-1.3, 1.4, 3.3], "range": [4.5, 3.7, 3.2], "range_without_RPBE": [1.4, 1.1, 1.0]}}, "from_the_gas": {"about": "Of an ideal gas that is trapped at every collision, and then either leaves or takes this step, on 15 sites a nm².", "collisions_per_site_and_s_at_10_Pa": [5600.0, 5100.0, 4700.0], "log10_chance_per_collision": {"rev-vdW-DF2": [0.0, 0.0, 0.0], "r²SCAN+rVV10": [0.0, 0.0, 0.0], "optB88-vdW": [0.0, 0.0, 0.0], "RPBE": [-1.2, -1.4, -1.5], "range": [1.2, 1.4, 1.5], "range_without_RPBE": [0.0, 0.0, 0.0]}}}, "in_rev-vdW-DF2": {"apart": {"MoF6*": "F to 1 Si (×2); F to 1 Mo", "MoF5*": "Mo to 1 Mo and 2 Si; F to 1 Mo; F to 1 Si (×2)", "F*": "F to 1 Si"}, "along_the_path": {"before": {"eV_against_the_top_on_the_structures_mesh": -0.37, "parting_Mo1–F3_Å": 2.31, "bonded": "F to 1 Si; F to 2 Mo"}, "top": {"eV_against_the_top_on_the_structures_mesh": 0.0, "parting_Mo1–F3_Å": 3.65, "bonded": "F to 1 Si; F to 2 Mo"}, "after": {"eV_against_the_top_on_the_structures_mesh": -2.0, "parting_Mo1–F3_Å": 4.91, "bonded": "Mo to 2 Mo; F to 1 Si (×2); F to 2 Mo"}}, "at_the_top": {"bonds_to_the_slab_Å": {"F3–Si(s)": [1.63], "F5–Mo(s)": [2.22, 2.25]}, "own_bonds_Å": {"Mo1–F2": 1.88, "Mo1–F4": 1.88, "Mo1–F5": 2.24, "Mo1–F6": 1.88, "Mo1–F7": 1.83}, "bader_charge_e": -1.62, "bader_charges_e": {"Mo1": 2.36, "F2": -0.64, "F3": -0.86, "F4": -0.58, "F5": -0.73, "F6": -0.63, "F7": -0.54}, "work_function_eV": {"clean": 4.92, "with_it": 5.75}, "d_band_centre_of_the_bonded_atoms_when_clean_eV": -0.32, "moment_of_the_cell_μB": 1.66, "largest_move_of_a_slab_atom_Å": 0.14, "wavenumbers_cm-1": "44i 26 51 56 84 110 121 142 163 166 185 205 222 259 272 363 563 600 619 645 695", "structure_Å": "Mo1 0.00 0.00 2.27; F2 1.24 1.39 2.00; F3 -2.96 -2.06 1.69; F4 1.20 -0.67 3.55; F5 -1.27 1.16 0.84; F6 -0.19 -1.81 1.81; F7 -1.42 0.54 3.29; Si(s) -2.84 -2.04 0.06; Mo(s) -0.52 2.31 -0.95; Mo(s) -2.33 0.39 -0.95"}}, "notes": ["MoF6* is taken as it lands from the gas, with no full bond from its Mo to the slab. A form with one may be much lower, and may be the one in which it lands on another face.", "Past the top further bonds part, to give MoF3* + 3 F*, so the path doesn't end at the equation's products, and any backward rate follows only from detailed balance."], "run_times": ["a search for a fragment's poses with the learned potential PET-MAD (61 atoms): 691 s on 16 vCPUs (AMD EPYC).", "a search for a step's saddles with the learned potential PET-MAD (61 atoms): 1,403 s on 16 vCPUs (AMD EPYC).", "rev-vdW-DF2 search for a saddle and its ends in our DFT code, with the learned potential PET-MAD choosing the steps, 2 runs (61 atoms): 594 to 4,127 s each on 16 vCPUs (AMD EPYC, Intel Xeon).", "rev-vdW-DF2 relaxation of a slab in our DFT code (54 atoms): 20 s on 16 vCPUs (AMD EPYC).", "rev-vdW-DF2 single point on a slab in our DFT code, with a search for lower electronic states, 3 runs (54 to 61 atoms): 17 to 196 s each on 16 vCPUs (AMD EPYC, Intel Xeon).", "r²SCAN+rVV10 single point on a slab in our DFT code, with a search for lower electronic states, 2 runs (54 to 61 atoms): 51 to 257 s each on 16 vCPUs (AMD EPYC).", "optB88-vdW single point on a slab in our DFT code, with a search for lower electronic states, 2 runs (54 to 61 atoms): 41 to 217 s each on 16 vCPUs (Intel Xeon).", "RPBE single point on a slab in our DFT code, with a search for lower electronic states, 2 runs (54 to 61 atoms): 41 to 142 s each on 16 vCPUs (AMD EPYC, Intel Xeon).", "searches for saddles and their ends with a learned potential, and not DFT (61 atoms): 32 s on one shared H100.", "rev-vdW-DF2 force constants of an adsorbate by finite differences in our DFT code, 2 runs (61 atoms): 270 to 1,674 s each on 16 vCPUs (AMD EPYC, Intel Xeon)."]}